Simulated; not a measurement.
{"formula": "Sc4SbS3", "space_group": "P6_3/mmc", "property": "optical response and colour of a metal", "method": {"name": "r²SCAN", "program": "dft", "known_error": "In our tests on 21 metals, its reflectance near 633 nm missed the measured one by 4 percentage points in the median, but by 19 to 28 in copper, TiN and AuAl₂, and in an earlier test by 38 in VN."}, "notes": ["The spectrum is that of independent particles, without local fields or spin–orbit coupling. The free electrons' damping isn't calculated, but taken as 0.1 eV. The transitions between bands are smeared by 0.1 eV, and their lifetimes, which would smooth peaks and dips, are left out.", "A reflectance is a flat surface's at normal incidence, and the colour is that of its mirror reflection in daylight. They and ε are means over polarisations. The film is free-standing and has that mean ε, and the sunlight is AM1.5G. The sphere is far smaller than the wavelength, and a value for a range is a mean over photon energy.", "The lowest plasmon is taken as the first energy at which ε₁ rises through zero with an ε₂ under 2, or under 5 if that zero is sharp. The strongest peak of energy loss can lie far higher. Over 8 eV ε₁ often grazes zero, so the plasmon can be many eV wide, and another zero could have counted. Its energy hasn't been tested against measurement."], "values": {"unscreened_plasma_energy_of_free_electrons_eV": 3.43, "least_unscreened_plasma_energy_over_polarisations_eV": 1.56, "polarisation_of_plasmon_and_onset": "across c", "lowest_plasmon_eV": 18.81, "interband_onset_eV": null, "reflectance_percent": {"450 nm": 28, "550 nm": 39, "633 nm": 53, "650 nm": 56}, "permittivity_at_633_nm": {"ε1": -4.1, "ε2": 6.3}, "interband_ε2": {"0.5 eV": 70, "0.75 eV": 49, "1 eV": 32, "1.25 eV": 19, "1.5 eV": 9.7, "2 eV": 6.0, "3 eV": 5.1, "5 eV": 6.1}, "plasmonic_quality_−ε1/ε2_at_633_nm": 0.65, "colour_CIELAB": {"L*": 70, "a*": 7, "b*": 16, "C*": 17}, "sunlight_absorbed_by_an_opaque_piece_percent": 42, "daylight_through_a_10_nm_film_percent": 56, "width_of_hyperbolic_range_eV": 0.0, "absorption_of_a_small_sphere_in_water_um2_per_um3": {"400 to 700 nm": 34, "700 to 1350 nm": 8.0}, "mean_interband_ε2_from_800_to_2500_nm": 33}, "structure": {"cell": {"a": 3.768, "c": 25.195}, "sites": [["Sc", "4e", 0, 0, 0.1745], ["Sc", "4f", "1/3", "2/3", 0.0597], ["Sb", "2c", "1/3", "2/3", 0.25], ["S", "2a", 0, 0, 0], ["S", "4f", "1/3", "2/3", 0.6173]], "relaxed_in": "r²SCAN", "starting_structure": "a calculated one from the Alexandria database"}, "ground_state": {"method": "r²SCAN", "program": "dft", "energy_above_hull_meV_per_atom": 33, "magnetic_order": "none"}, "notes_on_the_results": {"notes": ["The free electrons' plasma energy is 3.43 eV (4.0 across c and 1.6 along c). The plasmon is given for light polarised across c, where the crystal conducts best. That polarisation's ε₁ first rises through zero at 2.47 eV, but with an ε₂ of 5.2 that is too damped to count as a plasmon. The lowest zero that is sharp, or has little loss, is the plasmon at 18.81 eV.", "Up to 8 eV, the mean ε₂ of the transitions between bands has a local peak of 7.2 at 6.1 eV. For light polarised across c, the ε₂ of the transitions between bands is already over 1 at 0.3 eV, the lowest energy that is looked at, so no onset is given. A clear window, in which it stays under 1 just above the plasmon, is looked for only where the plasmon lies under 5 eV.", "Between 0.5 and 5 eV, a small sphere of it in water absorbs with its most prominent peak at 2.16 eV, where its cross-section for each volume is 38 μm² per μm³ and ε is −2.2 + 5.5i for the polarisation that absorbs most. The sphere's plasmon needs ε₁ near −3.5 and a small ε₂.", "From 0.3 eV, the lowest energy that is looked at, to 0.73 eV, ε₁ is negative for one polarisation and positive for another, and that is the widest of several such stretches. But to count as hyperbolic it has to be larger in size than ε₂ in both, and no such range is 0.05 eV wide. Within that stretch it comes nearest at 0.30 eV, where ε is −123 + 173i across c and 53 + 89i along c."]}, "run_times": {"this_property": ["r²SCAN single point with independent-particle optics (16 atoms, 288 k-points, 130 empty bands): 76 min on 4 vCPUs (AMD EPYC)."]}}